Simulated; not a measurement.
{"formula": "Ba2Cu2Cd2S5", "space_group": "C2/m", "property": "point defect", "of": {"defect": "In on Cd's site"}, "method": {"name": "HSE06 supercell at one k-point, with the atoms held where r²SCAN left them after a search in PBEsol, and corrected for its size", "program": "VASP 6.6.1, with our DFT code for the band gap and the permittivities, and pydefect 0.10.1 for the correction"}, "notes": ["Charges from +1 to −1 were calculated, in a supercell of 55 atoms whose images lie 10.1 Å apart. There, at one mean-value k-point, away from Γ, VASP relaxed eleven defect structures with PBEsol, and then, with r²SCAN, the best at each charge that the defect held. A relaxation stops, often at its first step in the second functional, once it is predicted to gain under 4 meV more in the first or 8 meV in the second, and that gain is counted. One that runs out of steps may have up to 50 meV left. The size correction (after Kumagai and Oba) uses a static permittivity of 11.6 to 19.9 by axis.", "Only the nearest neighbours are listed, so longer bonds may be left out.", "The remaining notes are on the crystal's structure and ground state.", "r²SCAN puts Cu's and Ag's filled d levels too high, so such a compound's gap is typically 0.6 to 1.1 eV too narrow, and can close."], "caution": "Some of these results are doubtful; see the notes after them.", "structure": {"cell": {"a": 14.717, "b": 4.102, "c": 9.204, "beta": 113.58}, "sites": [["Ba", "4i", 0.3298, 0, 0.8038], ["Cu", "4i", 0.3759, 0, 0.4533], ["Cd", "4i", 0.0503, 0, 0.7572], ["S", "2a", 0, 0, 0], ["S", "4i", 0.1285, 0, 0.4409], ["S", "4i", 0.3369, 0, 0.1852]], "relaxed_in": "r²SCAN", "starting_structure": "a calculated one from the Open Quantum Materials Database"}, "values": {"host_band_gap_eV": 2.19, "stable_charges": null, "transition_levels": [{"charges": "+1/-1", "above_valence_band_eV": null, "below_conduction_band_eV": null}]}, "ground_state": {"method": "r²SCAN", "program": "our DFT code", "energy_above_hull_meV_per_atom": 9, "magnetic_order": "none"}, "notes_on_the_results": {"notes": ["VASP then ran HSE06 on four of the defect's structures and on the perfect cell, with the atoms held. Those are the states that were stable in r²SCAN or might become so, and the hybrid hasn't tested any other charge. The valence-band top is the perfect cell's highest level, moved by r²SCAN's step from its k-point to the true top, and the gap of 2.2 eV is HSE06's by our DFT code.", "As the Fermi level rises through the gap, the defect's charge seems to go from +1 to −1. (+1/−1) isn't settled: at a charge of 0, the study in r²SCAN, with self-interaction taken out, traps its electron, and the hybrid binds it less than that study does, and by under 0.6 eV if at all, on a structure from that study. Whatever that state's energy, the charges +1 and −1 cross 1.55 eV above the valence-band top and 0.65 eV below the conduction-band bottom, so the donor level is at least that deep. The charge of −1 may not be stable at all, since the state at a charge of 0 may lie lower.", "Counting from the valence-band top, the study from r²SCAN's energies, in the same gap, has (+1/0) at 1.53 eV; (0/−1) at 1.57 eV. That study's energy at a charge of 0 isn't plain r²SCAN's, whose self-interaction tends to spread a carrier. The trapped electron's energy is taken from its orbital, as calculated in the same structure without that carrier. Not all of that study's levels are settled.", "At a charge of +1, it has 4 S at 2.49 Å, where Cd had 4 S at 2.53 to 2.62 Å. At a charge of −1, it has 5 S at 2.86 to 3.29 Å and 4 Cu at 2.93 to 3.34 Å, where Cd had 4 S at 2.53 to 2.62 Å and 1 Cu at 3.29 Å, and lies 0.6 Å off the site, and one S atom has moved 0.8 Å away from the defect's site.", "With self-interaction taken out, the study in r²SCAN traps an electron 0.67 eV from the conduction-band bottom, at a charge of 0. Methods can differ by half an eV or more on such a carrier, even on one structure.", "These further numbers aren't settled. A state at a charge of 0 isn't counted, since a carrier is bound less than in r²SCAN with its self-interaction taken out. If it is counted, then by HSE06's own states, at +1, 0 and −1, the metastable (+1/0) lies 0.36 eV below the conduction-band bottom."], "on_the_method": {"known_error": "Twenty donors' levels were 0.13 eV from measured ones on average, but the eight deeper than 0.1 eV were 0.3 off and the worst 1.2."}}, "run_times": {"this_property": ["Our DFT code, r²SCAN single point (11 atoms, 36 k-points): 12 s on 4 vCPUs (Intel Xeon).", "Our DFT code, HSE06 single point with band energies (11 atoms, 60 k-points, bands at 5 k-points): 3.1 min on 16 vCPUs (Intel Xeon).", "Our DFT code, r²SCAN single point with band energies (11 atoms, 108 k-points, bands at 4 k-points): 21 s on 4 vCPUs (Intel Xeon).", "Our DFT code, r²SCAN DFPT Γ-point phonons, permittivity and Born charges with their ground state (11 atoms, 108 k-points, further k-points of its own for the field's response): 80 s on 16 vCPUs (AMD EPYC).", "pydefect, finite-size charge corrections, 18 runs: 2 s each on 4 vCPUs, summing to 36 s.", "Its runs, timed or not, include those on the perfect crystal, and the semilocal search for the defect's structures."]}}